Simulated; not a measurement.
{"formula": "Y6Fe23", "space_group": "Fm-3m", "property": "orbital make-up of the electronic states", "method": {"name": "r²SCAN, with Löwdin's projections of the states", "program": "our DFT code", "known_error": "In our tests on 61 crystals, our DFT code and VASP agreed within 0.05 eV on a centre and 1 point on a share nine times in ten, but another choice of orbitals often changes a share by 10 to 60% of itself, and typically moves a centre by 0.1 eV, or by 0.3 for an early metal's d and 0.7 for a metal's p."}, "notes": ["Our DFT code projects the states on free atoms' orbitals, made orthogonal by Löwdin's method, and our own script averages over energy, so counts and shares are approximate.", "A shell's centre is the mean energy of the middle 80% of its filled states, over all its element's atoms, and its marks are the means around their 10% and 90% points. Its count includes its share of the bonds, so a formally empty shell has one too.", "Energies are from the Fermi level, and states are counted down to −12 eV, or −17 for Y 4d. A shell may have gaps between its marks, so its centre is a mean and needn't be a level. Weight in a distant band can pull a mark far out, and the centre too.", "Densities of states are of both spins, and are converged to about 5%, except beside narrow peaks and in dips. Those at the Fermi level are averaged over about 0.1 eV, so beside a steep edge they take in its tail.", "The rest of the states lies in shells that aren't named, such as most elements' outer s, or in no orbital, as between the atoms. Most metals' empty p shells aren't projected on, so their neighbours' counts and shares take in part of that weight.", "The d shell of Y is wide enough to take in part of the neighbours' states, so its weight in the filled states and at the Fermi level can be too high.", "The remaining notes are on the crystal's structure and ground state.", "r²SCAN can give a metal moments that are too large, or that the real one lacks, and can choose the wrong order."], "values": {"filled_shells": {"Y 4d": {"electrons_per_atom": 2.3, "centre_eV": -1.84, "lower_mark_eV": -4.2, "upper_mark_eV": -0.4}, "Fe 3d": {"electrons_per_atom": 6.7, "centre_eV": -2.36, "lower_mark_eV": -4.1, "upper_mark_eV": -0.7}}, "states_at_the_fermi_level_per_eV_per_atom": 0.37, "mean_states_per_eV_per_atom_in_ranges_from_the_fermi_level": {"−1.5 to 0 eV": 1.35, "−0.3 to 0 eV": 0.69, "0 to 0.3 eV": 0.37, "0 to 1.5 eV": 0.73}, "shares_at_the_fermi_level_percent": {"Fe 3d": 51, "Y 4d": 21, "the rest": 28}, "states_at_the_fermi_level_per_eV_per_atom_of_its_element": {"Y 4d": 0.37, "Fe 3d": 0.24}}, "structure": {"cell": {"a": 12.107}, "sites": [["Y", "24e", 0.2899, 0, 0], ["Fe", "4a", 0, 0, 0], ["Fe", "24d", 0, 0.25, 0.25], ["Fe", "32f", 0.1229, 0.1229, 0.1229], ["Fe", "32f", 0.3237, 0.3237, 0.3237]], "relaxed_in": "r²SCAN", "starting_structure": "a measured one from the Crystallography Open Database"}, "ground_state": {"method": "r²SCAN", "program": "our DFT code", "energy_above_hull_meV_per_atom": 0, "magnetic_order": "ferromagnetic"}, "notes_on_the_results": {"notes": ["Within 1.5 eV of the Fermi level the density of states, per eV and atom and averaged over about 0.1 eV, is highest (1.85) at −1.05 eV. Within 1.5 eV of the Fermi level it is lowest (0.33) at +0.05 eV."]}, "run_times": {"this_property": ["Our DFT code, r²SCAN single point with density of states (29 atoms, 5×5×5 k-mesh, 10×10×10 k-mesh for the density of states, spin-polarised): 1.9 min on 16 vCPUs (AMD EPYC)."]}}